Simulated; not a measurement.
{"material": "amorphous SiO₂/largely crystalline HfO₂ with an oxide layer of 50% Ge and 50% Mo", "family": "dipole layers between amorphous silica and largely crystalline hafnia", "design": {"dopant": "Mo", "codopant": "Ge", "share": 50}, "added_cations_1e14_per_cm2": {"Ge": 3.63, "Mo": 3.63}, "method": "Learned potentials made this structure. NEP89 quenched the two films, and PET-MAD relaxed them, and then, with every mass set to 25 u, melted the middle of the stack at 5000 K, held it at 3200 K for 4.5 ps, cooled it to 1400 K in 9 ps and then to 100 K, and relaxed it. r²SCAN at 500 eV (PAW, Γ point, dipole correction) then relaxed it for up to 12 steps, towards 0.12 eV/Å. Atoms tagged 0 stayed where the potentials put them, and those tagged 2 moved as one body. The undoped stacks' and crystalline oxides' values were calculated beforehand in the DFT code, with the same PAW files. A threshold shift is the vacuum step of a blank, which is the same stack with a layer of HfO₂, less this stack's.", "check_against_measurements": "This method missed its check: for six elements, differences between mean shifts were 0.32 V off, where 0.25 was allowed and predicting no change gives 0.44. That supports a large change's direction, and not its size. The other quantities are unchecked. No measured shift was compared for Ge. No measured shift was compared for Mo.", "limits": "There is no silicon channel, gate metal or fixed charge, and the layer was put at the interface by hand. The potentials have no explicit long-range electrostatics. PET-MAD's energies favour large dipoles more than r²SCAN's do, so it probably exaggerates differences between layers. The slab's free faces can set its gap. The melt's height is fixed by an assumed volume for each oxide, which the added thickness mostly repeats.", "note": "This is one small glass. Its step scatters from glass to glass by 0.6 to 1.2 V, depending on the layer, so only the mean of many is a prediction. A state's shares are as the DFT code divides it among the atoms, and another division would give other shares.", "zero_of_the_shifts": "The blank only adds HfO₂ to HfO₂, which should shift nothing, yet its vacuum step lies 0.26 ± 0.05 V from that of the stack with no layer, for an unknown cause. So the zero of these shifts is unsure by about that much, and those from the blank were mostly more negative than the measured ones.", "threshold_shift_of_all_cells_V": {"mean": -0.362, "standard_error": 0.067, "cells": 127, "mean_from_the_stack_with_no_layer": -0.097}, "r2SCAN": {"vacuum_step_hafnia_less_silica_eV": -1.347, "slab_gap_eV": 3.102, "highest_filled_state_shares": {"O": 0.95, "Si": 0.0, "Hf": 0.05, "Mo": 0.0, "Ge": 0.0}, "lowest_empty_state_shares": {"O": 0.37, "Si": 0.0, "Hf": 0.02, "Mo": 0.6, "Ge": 0.01}, "threshold_shift_V": -0.33, "largest_force_left_eV_per_angstrom": 0.481, "dopants": {"Ge": {"effective_coordination_number": 4.28, "oxygen_bond_angstrom": 1.777, "share_of_its_oxygens_on_Si": 0.12, "share_of_its_oxygens_on_Hf": 0.5}, "Mo": {"effective_coordination_number": 3.83, "oxygen_bond_angstrom": 1.774, "share_of_its_oxygens_on_Si": 0.12, "share_of_its_oxygens_on_Hf": 0.25}}, "Si_O_Si_bridges": 46, "oxygens_on_one_Si": 4, "O_O_bonds": 0}, "structure_from_the_learned_potentials": {"cell_angstrom": [10.5, 10.5, 30.0], "elements": "O O O O Si O O Si Si Si O O Si O O O O Si Si O O O O O Si Si O Si O O O O O Si Si Si O Si Si Si Si O O O O O O Si O O O O O O O O O O Si Si Si O O Si O O Si O O O Si O O O Hf O O Hf O O O Hf O O Hf O Hf Hf O O O O Hf Hf Hf O O O Hf Hf O O O O O O O Hf Hf Hf Hf O O Hf Hf O O O O Hf O O Hf Hf O Hf O Hf O O O Hf O O O O O O Hf O O O O O O O O Mo O O O O O O Ge O Mo O O Ge O O Ge O O Ge O Mo O Mo O O", "tags": "0100101111100111011011101001101010000000011100100110101000010000011011102121121212222122211211122112222222111111122211111211211212121212222212111111111111111111111111111111", "positions_angstrom": [[6.782, 2.084, 7.429], [9.467, 8.271, 10.478], [2.41, 1.189, 8.226], [6.141, 0.869, 5.189], [9.981, 5.884, 13.471], [6.708, 7.78, 6.458], [1.216, 8.16, 11.865], [10.266, 0.756, 11.436], [10.156, 5.118, 9.692], [5.458, 7.315, 10.694], [1.798, 3.688, 11.968], [4.824, 8.987, 5.31], [7.979, 6.825, 6.876], [4.371, 4.208, 12.752], [4.864, 6.216, 9.644], [0.716, 5.994, 10.569], [10.348, 5.186, 8.111], [2.36, 0.383, 9.654], [8.398, 7.303, 9.765], [9.706, 1.882, 7.832], [1.172, 0.771, 10.654], [5.6, 0.316, 12.256], [8.703, 5.738, 10.064], [5.014, 4.557, 7.626], [5.064, 10.424, 10.781], [10.426, 5.354, 6.496], [1.465, 5.712, 6.044], [0.181, 3.484, 11.831], [2.193, 9.331, 9.215], [2.702, 5.34, 8.322], [10.311, 3.612, 10.248], [10.083, 3.88, 5.939], [10.224, 2.052, 12.378], [9.359, 0.531, 8.666], [7.016, 2.098, 5.816], [4.957, 0.007, 5.917], [5.346, 5.989, 5.368], [6.513, 0.741, 8.286], [1.21, 9.049, 7.95], [5.143, 7.518, 5.977], [9.977, 2.309, 6.285], [6.95, 7.686, 10.252], [9.936, 9.972, 12.365], [9.724, 4.551, 12.598], [9.336, 6.486, 6.0], [7.905, 10.429, 8.305], [3.653, 0.644, 10.537], [2.366, 6.455, 7.195], [0.948, 1.643, 5.95], [4.801, 8.817, 10.652], [6.064, 0.763, 9.82], [7.331, 5.355, 7.065], [9.384, 7.311, 12.916], [8.602, 1.874, 5.476], [3.805, 3.871, 10.158], [1.222, 7.476, 7.74], [6.362, 3.542, 5.416], [3.753, 7.246, 6.841], [2.174, 0.802, 6.63], [1.553, 6.583, 11.831], [5.979, 4.816, 6.346], [10.334, 9.829, 8.225], [5.356, 10.391, 7.515], [4.13, 4.898, 8.943], [1.809, 9.721, 6.602], [5.604, 6.747, 12.21], [3.226, 4.35, 11.616], [3.577, 0.885, 5.81], [9.203, 0.854, 10.233], [3.029, 6.004, 11.607], [10.099, 8.436, 11.949], [8.545, 7.534, 8.196], [7.69, 5.627, 22.984], [9.488, 4.213, 20.437], [2.438, 6.746, 23.281], [2.43, 7.014, 21.172], [7.85, 9.645, 18.888], [9.44, 1.495, 23.282], [9.464, 9.582, 20.786], [7.688, 8.153, 22.792], [0.875, 2.546, 16.384], [4.188, 4.162, 24.381], [4.18, 2.906, 22.798], [5.939, 8.119, 24.744], [2.438, 1.497, 23.282], [4.808, 8.598, 16.937], [5.94, 6.745, 23.276], [4.188, 9.412, 24.379], [2.441, 5.312, 24.811], [3.463, 2.277, 18.944], [0.826, 9.555, 18.916], [0.686, 8.153, 22.795], [7.789, 8.234, 20.662], [2.425, 0.474, 19.483], [4.093, 3.222, 20.639], [5.942, 5.311, 24.804], [0.687, 2.903, 22.8], [6.131, 9.487, 20.861], [6.138, 0.48, 19.451], [5.94, 1.495, 23.281], [9.44, 2.868, 24.752], [2.436, 8.119, 24.75], [5.939, 0.059, 24.807], [2.44, 0.061, 24.808], [4.188, 0.38, 22.989], [7.688, 2.903, 22.797], [6.293, 4.278, 20.292], [4.052, 6.882, 16.549], [7.878, 3.153, 20.714], [0.657, 3.174, 20.671], [4.227, 8.537, 20.726], [4.09, 4.733, 19.274], [7.838, 1.735, 19.274], [0.689, 9.408, 24.379], [7.69, 9.407, 24.377], [9.44, 0.058, 24.809], [7.454, 7.09, 16.162], [2.373, 9.508, 20.941], [5.965, 6.977, 21.078], [9.493, 0.522, 19.358], [9.405, 7.091, 21.211], [7.69, 0.378, 22.99], [2.418, 5.868, 19.497], [5.777, 5.907, 19.218], [9.438, 8.116, 24.747], [0.616, 8.342, 20.762], [2.313, 4.349, 20.975], [7.691, 4.161, 24.377], [5.745, 1.809, 20.986], [9.438, 5.31, 24.806], [0.699, 7.046, 19.219], [0.69, 4.16, 24.384], [2.505, 1.747, 21.156], [5.938, 2.87, 24.749], [4.092, 6.534, 14.61], [0.69, 0.376, 22.989], [0.691, 5.625, 22.99], [2.438, 2.87, 24.754], [9.441, 6.744, 23.277], [4.18, 8.155, 22.794], [9.518, 1.723, 21.178], [4.188, 5.629, 22.989], [7.387, 7.24, 18.82], [2.172, 6.83, 17.325], [1.086, 6.075, 13.33], [9.322, 5.528, 14.911], [4.86, 10.296, 14.963], [2.219, 2.962, 17.485], [0.509, 0.607, 14.62], [5.927, 2.38, 14.38], [4.244, 10.121, 19.391], [4.102, 7.211, 19.182], [5.717, 0.823, 17.543], [2.38, 0.911, 17.292], [0.841, 8.064, 17.683], [6.454, 5.065, 14.362], [0.743, 0.457, 16.266], [1.331, 9.182, 16.341], [5.5, 5.759, 17.205], [8.0, 8.361, 17.483], [3.321, 1.74, 13.575], [7.386, 9.509, 16.278], [5.712, 9.996, 16.458], [7.822, 4.351, 16.988], [0.68, 1.707, 19.238], [5.036, 5.677, 13.456], [3.258, 3.885, 16.522], [4.905, 1.18, 13.766], [9.728, 0.469, 17.203], [7.639, 5.427, 15.703], [1.401, 4.163, 18.639], [9.658, 7.913, 17.189]]}, "structure_after_r2SCAN": {"cell_angstrom": [10.5, 10.5, 30.0], "elements": "O O O O Si O O Si Si Si O O Si O O O O Si Si O O O O O Si Si O Si O O O O O Si Si Si O Si Si Si Si O O O O O O Si O O O O O O O O O O Si Si Si O O Si O O Si O O O Si O O O Hf O O Hf O O O Hf O O Hf O Hf Hf O O O O Hf Hf Hf O O O Hf Hf O O O O O O O Hf Hf Hf Hf O O Hf Hf O O O O Hf O O Hf Hf O Hf O Hf O O O Hf O O O O O O Hf O O O O O O O O Mo O O O O O O Ge O Mo O O Ge O O Ge O O Ge O Mo O Mo O O", "tags": "0100101111100111011011101001101010000000011100100110101000010000011011102121121212222122211211122112222222111111122211111211211212121212222212111111111111111111111111111111", "positions_angstrom": [[6.782, 2.084, 7.429], [9.489, 8.289, 10.481], [2.41, 1.189, 8.226], [6.141, 0.869, 5.189], [10.173, 5.94, 13.492], [6.708, 7.78, 6.458], [1.295, 8.204, 11.795], [10.306, 0.783, 11.435], [10.214, 5.129, 9.701], [5.474, 7.302, 10.699], [1.91, 3.686, 12.01], [4.824, 8.987, 5.31], [7.979, 6.825, 6.876], [4.482, 4.273, 12.756], [4.901, 6.202, 9.637], [0.785, 6.031, 10.532], [10.348, 5.186, 8.111], [2.384, 0.378, 9.652], [8.43, 7.3, 9.776], [9.706, 1.882, 7.832], [1.205, 0.797, 10.645], [5.618, 0.141, 12.271], [8.768, 5.745, 10.089], [5.014, 4.557, 7.626], [5.081, 10.383, 10.773], [10.426, 5.354, 6.496], [1.465, 5.712, 6.044], [0.292, 3.499, 11.866], [2.2, 9.332, 9.206], [2.702, 5.34, 8.322], [10.406, 3.639, 10.287], [10.083, 3.88, 5.939], [10.302, 2.068, 12.395], [9.359, 0.531, 8.666], [7.016, 2.098, 5.816], [4.957, 0.007, 5.917], [5.346, 5.989, 5.368], [6.513, 0.741, 8.286], [1.21, 9.049, 7.95], [5.143, 7.518, 5.977], [9.977, 2.309, 6.285], [6.985, 7.641, 10.299], [10.002, 9.995, 12.363], [9.878, 4.586, 12.66], [9.336, 6.486, 6.0], [7.905, 10.429, 8.305], [3.68, 0.622, 10.538], [2.366, 6.455, 7.195], [0.948, 1.643, 5.95], [4.817, 8.792, 10.561], [6.074, 0.754, 9.828], [7.331, 5.355, 7.065], [9.528, 7.336, 12.927], [8.602, 1.874, 5.476], [3.853, 3.862, 10.162], [1.222, 7.476, 7.74], [6.362, 3.542, 5.416], [3.753, 7.246, 6.841], [2.174, 0.802, 6.63], [1.649, 6.631, 11.764], [5.979, 4.816, 6.346], [10.334, 9.829, 8.225], [5.356, 10.391, 7.515], [4.13, 4.898, 8.943], [1.809, 9.721, 6.602], [5.552, 6.849, 12.26], [3.323, 4.377, 11.632], [3.577, 0.885, 5.81], [9.233, 0.874, 10.236], [3.106, 6.02, 11.534], [10.179, 8.464, 11.925], [8.545, 7.534, 8.196], [7.681, 5.545, 23.504], [9.512, 4.11, 20.989], [2.429, 6.664, 23.8], [2.392, 6.914, 21.713], [7.864, 9.505, 19.328], [9.431, 1.413, 23.802], [9.468, 9.484, 21.249], [7.679, 8.071, 23.312], [0.82, 2.491, 16.903], [4.179, 4.081, 24.9], [4.171, 2.824, 23.317], [5.929, 8.037, 25.263], [2.429, 1.416, 23.802], [4.491, 8.52, 16.964], [5.931, 6.663, 23.795], [4.178, 9.33, 24.898], [2.432, 5.23, 25.33], [3.433, 2.187, 19.422], [0.842, 9.448, 19.38], [0.676, 8.071, 23.314], [7.795, 8.134, 21.175], [2.414, 0.36, 19.948], [4.007, 3.061, 21.179], [5.932, 5.229, 25.324], [0.677, 2.822, 23.319], [6.158, 9.438, 21.338], [6.146, 0.372, 19.891], [5.93, 1.413, 23.8], [9.43, 2.786, 25.272], [2.427, 8.038, 25.27], [5.929, -0.023, 25.327], [2.43, -0.021, 25.328], [4.179, 0.298, 23.508], [7.679, 2.821, 23.316], [6.579, 4.309, 20.562], [3.948, 6.674, 16.757], [7.882, 3.05, 21.217], [0.632, 3.056, 21.188], [4.231, 8.471, 21.25], [4.139, 4.64, 19.949], [7.834, 1.612, 19.763], [0.679, 9.326, 24.899], [7.68, 9.326, 24.897], [9.43, -0.024, 25.328], [7.66, 6.536, 16.748], [2.358, 9.427, 21.439], [5.948, 6.917, 21.593], [9.486, 0.417, 19.812], [9.409, 7.009, 21.72], [7.68, 0.296, 23.51], [2.434, 5.771, 20.05], [5.744, 5.869, 19.689], [9.429, 8.034, 25.266], [0.622, 8.24, 21.263], [2.275, 4.247, 21.515], [7.681, 4.079, 24.897], [5.745, 1.788, 21.442], [9.428, 5.228, 25.326], [0.762, 6.965, 19.706], [0.68, 4.078, 24.903], [2.489, 1.631, 21.657], [5.928, 2.789, 25.268], [4.198, 6.325, 14.809], [0.68, 0.295, 23.509], [0.682, 5.543, 23.51], [2.428, 2.788, 25.274], [9.431, 6.662, 23.797], [4.171, 8.073, 23.314], [9.526, 1.607, 21.677], [4.178, 5.547, 23.509], [7.414, 7.102, 19.343], [2.16, 6.73, 17.727], [1.263, 6.14, 13.291], [9.638, 5.637, 14.989], [5.407, 10.391, 15.187], [2.174, 2.897, 17.983], [0.515, 0.578, 15.082], [6.359, 2.377, 13.998], [4.241, 10.044, 19.898], [4.042, 7.174, 19.739], [5.754, 0.512, 17.956], [2.35, 0.845, 17.75], [0.871, 7.958, 18.146], [6.7, 5.288, 14.274], [0.723, 0.379, 16.73], [1.267, 9.104, 16.788], [5.334, 5.787, 17.726], [8.034, 8.128, 17.995], [3.732, 1.771, 13.744], [7.274, 9.014, 16.706], [5.694, 9.764, 16.782], [7.93, 3.826, 16.503], [0.675, 1.598, 19.725], [5.147, 5.715, 13.51], [3.179, 3.901, 17.05], [5.272, 1.103, 13.829], [9.699, 0.372, 17.66], [7.923, 5.259, 15.64], [1.396, 4.075, 19.176], [9.688, 7.774, 17.671]]}, "run_times": ["melt and quench of 2 cells with the learned potential PET-MAD, 64 runs (172 atoms): 2,213 to 8,244 s each on 4 vCPUs (AMD EPYC, Intel Xeon).", "r²SCAN relaxation, 128 runs (172 atoms): 115 to 1,035 s each on 16 vCPUs (AMD EPYC, Intel Xeon).", "HSE06 single point, 4 runs (172 atoms): 483 to 725 s each on 16 vCPUs (AMD EPYC, Intel Xeon)."]}